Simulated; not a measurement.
{"formula": "MnNiZn", "space_group": "Imm2", "property": "orbital make-up of the electronic states", "method": {"name": "r²SCAN, with Löwdin's projections of the states", "program": "our DFT code", "known_error": "In our tests on 61 crystals, our DFT code and VASP agreed within 0.05 eV on a centre and 1 point on a share nine times in ten, but another choice of orbitals often changes a share by 10 to 60% of itself, and typically moves a centre by 0.1 eV, or by 0.3 for an early metal's d and 0.7 for a metal's p."}, "notes": ["Our DFT code projects the states on free atoms' orbitals, made orthogonal by Löwdin's method, and our own script averages over energy, so counts and shares are approximate.", "A shell's centre is the mean energy of the middle 80% of its filled states, over all its element's atoms, and its marks are the means around their 10% and 90% points. Its count includes its share of the bonds, so a formally empty shell has one too.", "In our tests against measurement (in arXiv:1505.05245 and arXiv:2007.11150), r²SCAN put the d states of Zn and Cd 1.6 to 3.2 eV too high.", "Energies are from the Fermi level, and states are counted down to −12 eV, or −17 for Zn 3d. A shell may have gaps between its marks, so its centre is a mean and needn't be a level. Weight in a distant band can pull a mark far out, and the centre too.", "Densities of states are of both spins, and are converged to about 5%, except beside narrow peaks and in dips. Those at the Fermi level are averaged over about 0.1 eV, so beside a steep edge they take in its tail.", "The remaining notes are on the crystal's structure and ground state.", "r²SCAN can give a metal moments that are too large, or that the real one lacks, and can choose the wrong order.", "r²SCAN's large moments on Mn made several metals' volumes over 5% too large in our tests."], "caution": "Some of these results are doubtful; see the notes after them.", "structure": {"cell": {"a": 2.846, "b": 3.257, "c": 8.202}, "sites": [["Mn", "2a", 0, 0, 0], ["Ni", "2a", 0, 0, 0.3412], ["Zn", "2a", 0, 0, 0.6808]], "relaxed_in": "r²SCAN", "starting_structure": "a calculated one from the Alexandria database"}, "values": {"filled_shells": {"Mn 3d": {"electrons_per_atom": 5.7, "centre_eV": -2.98, "lower_mark_eV": -4.7, "upper_mark_eV": -1.3}, "Ni 3d": {"electrons_per_atom": 8.9, "centre_eV": -2.15, "lower_mark_eV": -3.7, "upper_mark_eV": -1.2}, "Zn 3d": {"electrons_per_atom": 10.0, "centre_eV": -7.63, "lower_mark_eV": -7.9, "upper_mark_eV": -7.2}}, "states_at_the_fermi_level_per_eV_per_atom": 0.33, "mean_states_per_eV_per_atom_in_ranges_from_the_fermi_level": {"−1.5 to 0 eV": 0.7, "−0.3 to 0 eV": 0.35, "0 to 0.3 eV": 0.35, "0 to 1.5 eV": 0.54}, "shares_at_the_fermi_level_percent": {"Ni 3d": 39, "Mn 3d": 20, "Zn 3d": 1, "the rest": 41}, "states_at_the_fermi_level_per_eV_per_atom_of_its_element": {"Mn 3d": 0.2, "Ni 3d": 0.38, "Zn 3d": 0.006}}, "ground_state": {"method": "r²SCAN", "program": "our DFT code", "energy_above_hull_meV_per_atom": 16, "magnetic_order": "ferromagnetic"}, "notes_on_the_results": {"notes": ["Within 1.5 eV of the Fermi level the density of states, per eV and atom and averaged over about 0.1 eV, is highest (2.18) at the lower end of that range. Within 1.5 eV of the Fermi level it is lowest (0.33) at the Fermi level.", "The rest of the states lies in shells that aren't named, such as most elements' outer s, or in no orbital, as between the atoms. At the Fermi level it is so large that the named shells are a poor description. Most metals' empty p shells aren't projected on, so their neighbours' counts and shares take in part of that weight."]}, "run_times": {"this_property": ["Our DFT code, r²SCAN single point with density of states (3 atoms, 13×13×13 k-mesh, 24×24×24 k-mesh for the density of states, spin-polarised): 57 s on 16 vCPUs (Intel Xeon)."]}}